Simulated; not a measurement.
{"formula": "Cd2Re2O7", "space_group": "Fd-3m", "property": "formation and cohesive energy", "units": {"formation energy": "eV per atom", "cohesive energy": "eV per atom"}, "notes": ["The measured volume is a single paper's, mostly at room temperature, and other papers' can differ from it by 1 or 2%.", "These energies are for 0 K, without zero-point motion, and without spin–orbit coupling unless their method names it.", "The starting structure is a measured one from the Crystallography Open Database, with 22 atoms in the primitive cell.", "Each ground state has the lowest of a few collinear magnetic orders, which needn't be the real crystal's.", "A method without structure_from relaxed the crystal itself. Its time sums all of its runs on this crystal, with any search of magnetic orders. A method with structure_from starts from that ground state, whose runs its time leaves out, and so does one with relaxed_again_from, which then relaxes the crystal by its own method. Runs on elements and free atoms, which many crystals share, are mostly left out too. Machines differ, so like runs' times can differ severalfold. K-points are counted before symmetry."], "notes_on_several_methods": [{"methods": ["LDA", "RPBE", "BEEF-vdW", "vdW-DF2", "MS2", "r²SCAN", "r²SCAN+D3", "r²SCAN+D4", "r²SCAN+rVV10", "r²SCAN+rVV10, corrected for spin–orbit coupling", "r²SCAN, corrected for spin–orbit coupling"], "note": "The ground state's runs didn't search the filling of the open d or f shell, so a state of lower energy, perhaps with a gap, may have been missed."}], "calculated": {"the local density approximation": [{"method": "LDA", "program": "our DFT code", "notes": ["Its PAW files were made for PBE, and in tests two programs' LDA formation energies typically differed by 0.01 eV per atom, and by 0.02 in oxides."], "values": {"formation energy": -1.638}, "volume_above_measured_percent": -2.4, "magnetic_order": "ferromagnetic, undecided", "vCPU_hours": 0.36, "longest_run": "Our DFT code, LDA relaxation (22 atoms, 6×6×6 k-mesh, spin-polarised, 5 steps): 26 s on 16 vCPUs (Intel Xeon)"}], "GGAs": [{"method": "BLYP", "program": "our DFT code", "values": {"formation energy": -1.476}, "volume_above_measured_percent": 7.5, "magnetic_order": "none", "vCPU_hours": 29, "longest_run": "Our DFT code, BLYP relaxation (44 atoms, 64 k-points, spin-polarised, 13 steps): 45 min on 16 vCPUs (Intel Xeon)"}, {"method": "PBE", "program": "our DFT code", "values": {"formation energy": -1.358}, "volume_above_measured_percent": 4.1, "magnetic_order": "none", "vCPU_hours": 29, "longest_run": "Our DFT code, PBE relaxation (44 atoms, 72 k-points, spin-polarised, 14 steps): 47 min on 16 vCPUs (Intel Xeon)"}, {"method": "PBEsol", "program": "our DFT code", "values": {"formation energy": -1.42}, "volume_above_measured_percent": 0.4, "magnetic_order": "none", "vCPU_hours": 2.4, "longest_run": "Our DFT code, PBEsol single point (44 atoms, 245 k-points): 6.7 min on 4 vCPUs (Intel Xeon)"}, {"method": "revPBE", "program": "our DFT code", "values": {"formation energy": -1.215}, "volume_above_measured_percent": 6.0, "magnetic_order": "none", "vCPU_hours": 2.2, "longest_run": "Our DFT code, revPBE single point (44 atoms, 150 k-points, spin-polarised): 1.8 min on 16 vCPUs (AMD EPYC)"}, {"method": "RPBE", "program": "our DFT code", "values": {"formation energy": -1.208}, "volume_above_measured_percent": 6.7, "magnetic_order": "antiferromagnetic, too faint to trust", "vCPU_hours": 3.7, "longest_run": "Our DFT code, RPBE single point with band energies (44 atoms, 150 k-points, bands at 32 k-points, spin-polarised): 2.0 min on 16 vCPUs (AMD EPYC)"}], "GGAs with dispersion forces": [{"method": "BEEF-vdW", "program": "VASP 6.6.1", "values": {"formation energy": -1.359}, "volume_above_measured_percent": 5.1, "magnetic_order": "antiferromagnetic"}, {"method": "optB86b-vdW", "program": "VASP 6.6.1", "values": {"formation energy": -1.507}, "volume_above_measured_percent": 2.0, "magnetic_order": "none"}, {"method": "optB88-vdW", "program": "VASP 6.6.1", "values": {"formation energy": -1.588}, "volume_above_measured_percent": 3.1, "magnetic_order": "none"}, {"method": "PBE+D3", "program": "our DFT code", "values": {"formation energy": -1.376}, "volume_above_measured_percent": 2.3, "magnetic_order": "none", "vCPU_hours": 17, "longest_run": "Our DFT code, PBE+D3 relaxation (44 atoms, 72 k-points, spin-polarised, 13 steps): 25 min on 16 vCPUs (AMD EPYC)"}, {"method": "rev-vdW-DF2", "program": "VASP 6.6.1", "values": {"formation energy": -1.495}, "volume_above_measured_percent": 2.3, "magnetic_order": "none"}, {"method": "revPBE+D3", "program": "our DFT code", "values": {"formation energy": -1.263}, "volume_above_measured_percent": 2.5, "magnetic_order": "none", "vCPU_hours": 3.9, "longest_run": "Our DFT code, revPBE+D3 relaxation (44 atoms, 72 k-points, spin-polarised, 14 steps): 6.8 min on 16 vCPUs (Intel Xeon)"}, {"method": "vdW-DF-cx", "program": "VASP 6.6.1", "values": {"formation energy": -1.442}, "volume_above_measured_percent": 1.0, "magnetic_order": "none"}, {"method": "vdW-DF2", "program": "VASP 6.6.1", "values": {"formation energy": -1.657}, "volume_above_measured_percent": 9.6, "magnetic_order": "antiferromagnetic"}, {"method": "vdW-DF3-opt2", "program": "VASP 6.6.1", "values": {"formation energy": -1.529}, "volume_above_measured_percent": 1.8, "magnetic_order": "none"}], "meta-GGAs": [{"method": "MS2", "program": "VASP 6.6.1", "notes": ["In our tests on magnetic metals, MS2's runs in VASP on one structure settled in states up to 0.17 eV per atom apart."], "values": {"formation energy": -1.313}, "volume_above_measured_percent": 0.1, "magnetic_order": "antiferromagnetic"}, {"method": "revTPSS", "program": "VASP 6.6.1", "notes": ["In our tests this functional took one or more elements, which it isn't run on, to energies that seem too low by over 0.1 eV per atom. A compound could do the same."], "values": {"formation energy": -1.297}, "volume_above_measured_percent": 1.8, "magnetic_order": "none"}, {"method": "r²SCAN", "program": "our DFT code", "values": {"formation energy": -1.549, "cohesive energy": 4.92}, "volume_above_measured_percent": 0.4, "magnetic_order": "antiferromagnetic", "vCPU_hours": 3.3, "longest_run": "Our DFT code, r²SCAN single point with band energies (44 atoms, 256 k-points, bands at 68 k-points, spin-polarised): 3.3 min on 16 vCPUs (AMD EPYC)"}, {"method": "r²SCAN+D3", "program": "our DFT code", "values": {"formation energy": -1.561}, "volume_above_measured_percent": -0.4, "magnetic_order": "antiferromagnetic, undecided", "vCPU_hours": 2.1, "longest_run": "Our DFT code, r²SCAN+D3 single point with band energies (44 atoms, 256 k-points, bands at 68 k-points, spin-polarised): 97 s on 16 vCPUs (AMD EPYC)"}, {"method": "r²SCAN+D4", "program": "our DFT code", "values": {"formation energy": -1.593}, "volume_above_measured_percent": 0.4, "magnetic_order": "antiferromagnetic, undecided", "vCPU_hours": 3.4, "longest_run": "Our DFT code, r²SCAN+D4 single point with band energies (44 atoms, 256 k-points, bands at 68 k-points, spin-polarised): 3.3 min on 16 vCPUs (AMD EPYC)"}, {"method": "r²SCAN+rVV10", "program": "our DFT code", "values": {"formation energy": -1.587, "cohesive energy": 5.1}, "volume_above_measured_percent": -0.6, "magnetic_order": "antiferromagnetic, undecided", "vCPU_hours": 2.3, "longest_run": "Our DFT code, r²SCAN+rVV10 single point with band energies (44 atoms, 256 k-points, bands at 68 k-points, spin-polarised): 1.7 min on 16 vCPUs (AMD EPYC)"}, {"method": "r²SCAN+rVV10, corrected for spin–orbit coupling", "program": "our DFT code", "structure_from": "r²SCAN+rVV10", "spin_orbit_shift_from": {"formation energy": "r²SCAN+rVV10+SOC in our DFT code"}, "values": {"formation energy": -1.58}, "vCPU_hours": 5.3, "longest_run": "Our DFT code, r²SCAN+rVV10+SOC single point with density of states (44 atoms, 32 k-points, 256-point k-mesh for the density of states): 20 min on 16 vCPUs (AMD EPYC)"}, {"method": "r²SCAN, corrected for spin–orbit coupling", "program": "our DFT code", "structure_from": "r²SCAN", "spin_orbit_shift_from": {"formation energy": "r²SCAN+SOC in our DFT code"}, "values": {"formation energy": -1.542}, "vCPU_hours": 9.6, "longest_run": "Our DFT code, r²SCAN+SOC single point with density of states (44 atoms, 32 k-points, 256-point k-mesh for the density of states): 36 min on 16 vCPUs (AMD EPYC)"}], "hybrid functionals": [{"method": "B3LYP", "program": "our DFT code", "values": {"formation energy": -1.491}, "volume_above_measured_percent": 3.7, "magnetic_order": "antiferromagnetic, undecided", "vCPU_hours": 52, "longest_run": "Our DFT code, B3LYP single point (44 atoms, 16 k-points, spin-polarised): 18 min on 32 vCPUs (Intel Xeon)"}, {"method": "HSE06", "program": "our DFT code", "values": {"formation energy": -1.343}, "volume_above_measured_percent": -0.2, "magnetic_order": "ferromagnetic, undecided", "vCPU_hours": 16, "longest_run": "Our DFT code, HSE06 single point (44 atoms, 16 k-points, spin-polarised): 12 min on 32 vCPUs (AMD EPYC)"}, {"method": "HSE06+D3", "program": "our DFT code", "values": {"formation energy": -1.325}, "volume_above_measured_percent": -2.0, "magnetic_order": "ferromagnetic, undecided", "vCPU_hours": 67, "longest_run": "Our DFT code, HSE06+D3 relaxation (44 atoms, 16 k-points, spin-polarised, 10 steps): 96 min on 32 vCPUs (AMD EPYC)"}, {"method": "HSEsol", "program": "our DFT code", "values": {"formation energy": -1.396}, "volume_above_measured_percent": -2.6, "magnetic_order": "ferromagnetic, undecided", "vCPU_hours": 29, "longest_run": "Our DFT code, HSEsol relaxation (44 atoms, 16 k-points, spin-polarised, 10 steps): 28 min on 32 vCPUs (AMD EPYC)"}, {"method": "PBE0", "program": "our DFT code", "values": {"formation energy": -1.353}, "volume_above_measured_percent": -0.3, "magnetic_order": "ferromagnetic, undecided", "vCPU_hours": 25, "longest_run": "Our DFT code, PBE0 single point (44 atoms, 16 k-points, spin-polarised): 18 min on 32 vCPUs (Intel Xeon)"}, {"method": "r²SCAN0", "program": "our DFT code", "values": {"formation energy": -1.509}, "volume_above_measured_percent": -1.8, "magnetic_order": "ferromagnetic, undecided", "vCPU_hours": 18, "longest_run": "Our DFT code, r²SCAN0 single point (44 atoms, 16 k-points, spin-polarised): 11 min on 32 vCPUs (AMD EPYC)"}, {"method": "r²SCANh", "program": "our DFT code", "values": {"formation energy": -1.53}, "volume_above_measured_percent": -0.7, "magnetic_order": "ferromagnetic, undecided", "vCPU_hours": 14, "longest_run": "Our DFT code, r²SCANh single point (44 atoms, 16 k-points, spin-polarised): 11 min on 32 vCPUs (AMD EPYC)"}, {"method": "HSE06, corrected for spin–orbit coupling", "program": "our DFT code", "structure_from": "HSE06", "spin_orbit_shift_from": {"formation energy": "r²SCAN+SOC in our DFT code"}, "values": {"formation energy": -1.335}, "vCPU_hours": 0.64, "longest_run": "Our DFT code, r²SCAN+SOC single point with density of states (22 atoms, 4×4×4 k-mesh, 8×8×8 k-mesh for the density of states): 2.4 min on 16 vCPUs (AMD EPYC)"}]}, "without_a_value": [{"methods": ["SCAN in VASP"], "why": "Our set-up doesn't run it."}, {"methods": ["AM05 in VASP"], "why": "Our set-up doesn't run it."}, {"methods": ["LAK in VASP"], "why": "Our set-up doesn't run it."}, {"methods": ["r²SCAN in VASP"], "why": "It gave no result. The electrons did not reach self-consistency."}, {"methods": ["OFR2 in VASP"], "why": "Our set-up doesn't run it."}], "notes_on_the_results": {"notes_on_several_methods": [{"methods": ["BLYP", "PBE", "PBEsol", "revPBE", "RPBE", "BEEF-vdW", "optB86b-vdW", "optB88-vdW", "PBE+D3", "rev-vdW-DF2", "revPBE+D3", "vdW-DF-cx", "vdW-DF2", "vdW-DF3-opt2", "revTPSS", "B3LYP"], "note": "Its relaxed structure has space group I-4m2."}]}}